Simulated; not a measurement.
{"material": "amorphous SiO₂/largely crystalline HfO₂ with an oxide layer of 75% Yb and 25% Sr", "family": "dipole layers between amorphous silica and largely crystalline hafnia", "design": {"dopant": "Yb", "codopant": "Sr", "share": 25}, "added_cations_1e14_per_cm2": {"Sr": 1.81, "Yb": 5.44}, "method": "Learned potentials made this structure. NEP89 quenched the two films, and PET-MAD relaxed them, and then, with every mass set to 25 u, melted the middle of the stack at 5000 K, held it at 3200 K for 4.5 ps, cooled it to 1400 K in 9 ps and then to 100 K, and relaxed it. r²SCAN in VASP at 420 eV (PAW, Γ point, dipole correction) then relaxed it for up to 12 steps, towards 0.12 eV/Å. Atoms tagged 0 stayed where the potentials put them, and those tagged 2 moved as one body. A threshold shift is the vacuum step of a blank, which is the same stack with a layer of HfO₂, less this stack's. The learned potential is poor for open 4f shells, so it melted Lu in place of Yb, and only the DFT relaxation tells the two apart. There Yb is trivalent, with its 4f electrons held in the core, so their levels are left out of the gap. Our DFT code has no PAW file of Eu, Gd or Yb with 4f in the core, so VASP calculated these cells. The undoped ones are our DFT code's.", "check_against_measurements": "This method missed its check: for six elements, differences between mean shifts were 0.32 V off, where 0.25 was allowed and predicting no change gives 0.44. That supports a large change's direction, and not its size. The other quantities are unchecked. Measured with Sr alone, in other stacks: the most negative of five caps of unknown dose (Kirsch et al., Applied Physics Letters, 2008), whose shifts were 0.25 to 0.6 V in size (Sivasubramani et al., VLSI Symposium 2007). No measured shift was compared for Yb.", "limits": "There is no silicon channel, gate metal or fixed charge, and the layer was put at the interface by hand. The potentials have no explicit long-range electrostatics. PET-MAD's energies favour large dipoles more than r²SCAN's do, so it probably exaggerates differences between layers. The slab's free faces can set its gap. The melt's height is fixed by an assumed volume for each oxide, which the added thickness mostly repeats.", "note": "This is one small glass. Its step scatters from glass to glass by 0.6 to 1.2 V, depending on the layer, so only the mean of many is a prediction. A state's shares are of its weight inside VASP's PAW spheres, and another division would give other shares.", "zero_of_the_shifts": "The blank only adds HfO₂ to HfO₂, which should shift nothing, yet its vacuum step lies 0.26 ± 0.05 V from that of the stack with no layer, for an unknown cause. So the zero of these shifts is unsure by about that much, and those from the blank were mostly more negative than the measured ones.", "threshold_shift_of_all_cells_V": {"mean": -0.468, "standard_error": 0.078, "cells": 127, "mean_from_the_stack_with_no_layer": -0.205}, "r2SCAN": {"vacuum_step_hafnia_less_silica_eV": -1.28, "slab_gap_eV": 4.061, "highest_filled_state_shares": {"O": 0.95, "Si": 0.01, "Hf": 0.02, "Yb": 0.01, "Sr": 0.02}, "lowest_empty_state_shares": {"O": 0.14, "Si": 0.0, "Hf": 0.86, "Yb": 0.0, "Sr": 0.0}, "threshold_shift_V": -0.626, "largest_force_left_eV_per_angstrom": 0.45, "dopants": {"Sr": {"effective_coordination_number": 4.23, "oxygen_bond_angstrom": 2.437, "share_of_its_oxygens_on_Si": 0.8, "share_of_its_oxygens_on_Hf": 0.3}, "Yb": {"effective_coordination_number": 5.4, "oxygen_bond_angstrom": 2.187, "share_of_its_oxygens_on_Si": 0.38, "share_of_its_oxygens_on_Hf": 0.69}}, "Si_O_Si_bridges": 40, "oxygens_on_one_Si": 16, "O_O_bonds": 0}, "structure_from_the_learned_potentials": {"cell_angstrom": [10.5, 10.5, 29.0], "elements": "O O O O O Si O Si O O O O Si O Si O Si O Si O O O O Si O Si Si Si O Si O O O Si O Si Si O Si Si O O Si O O Si O Si O O O O O O O Si Si O O O O Si O O O O O O Si O O Si O Hf O O O O Hf Hf O O Hf O O Hf O O Hf O Hf O O O O O Hf O Hf O O O O O O O Hf O O O Hf Hf Hf O O Hf O Hf Hf O O O Hf Hf Hf O O O O O O Hf Hf Hf O O Hf O O O O O O Hf O Yb O O O O Yb O Yb O Sr Yb O O Yb O Sr O Yb", "tags": "0001011101010110011000000001011011100000001011011100110001011111101111011222212112112211212122221211222212212112211212122211112221121112111112121111111111111111111", "positions_angstrom": [[1.98, 3.914, 7.874], [7.871, 2.614, 7.992], [5.545, 5.747, 6.496], [4.525, 3.196, 10.909], [4.013, 0.08, 5.916], [0.076, 0.694, 11.734], [3.591, 5.443, 9.878], [2.311, 5.594, 10.794], [9.98, 6.447, 5.114], [7.009, 0.373, 12.264], [4.756, 4.007, 8.263], [4.886, 8.06, 10.301], [0.583, 4.335, 8.603], [7.031, 9.629, 9.9], [3.49, 8.344, 11.113], [0.914, 9.46, 8.853], [7.845, 2.907, 6.377], [3.433, 9.942, 14.817], [2.02, 0.054, 9.482], [8.814, 4.104, 5.856], [8.344, 1.584, 5.541], [6.611, 7.559, 8.173], [1.002, 4.284, 5.46], [5.262, 9.753, 6.532], [1.362, 9.98, 6.34], [8.335, 0.04, 6.064], [10.143, 5.045, 5.954], [6.951, 0.961, 13.8], [5.351, 8.254, 5.908], [3.14, 8.453, 14.271], [8.143, 1.622, 10.228], [2.798, 0.661, 8.167], [8.441, 1.479, 14.266], [7.828, 0.174, 10.88], [0.675, 10.44, 13.021], [9.176, 7.733, 5.752], [5.084, 4.227, 6.694], [10.095, 8.07, 7.049], [2.203, 3.553, 6.286], [0.196, 9.522, 7.405], [6.27, 3.27, 6.126], [4.989, 9.603, 8.119], [3.187, 0.991, 15.267], [9.394, 0.018, 7.319], [4.483, 1.624, 15.999], [4.806, 4.358, 9.843], [2.123, 1.965, 5.981], [7.62, 5.285, 10.89], [6.474, 10.369, 14.868], [6.138, 2.424, 13.827], [6.756, 10.362, 6.403], [8.835, 9.25, 5.135], [2.221, 7.261, 10.92], [9.372, 10.122, 11.124], [10.26, 2.956, 8.776], [2.582, 0.539, 6.568], [6.294, 7.138, 6.626], [2.987, 9.725, 10.446], [7.734, 7.048, 5.945], [2.691, 1.93, 13.99], [8.532, 4.268, 9.98], [3.925, 5.867, 15.745], [5.135, 5.444, 16.717], [7.672, 4.628, 12.371], [1.117, 0.962, 10.456], [10.331, 5.324, 7.557], [2.414, 4.826, 12.197], [0.927, 5.228, 9.946], [8.714, 2.831, 9.325], [4.021, 4.627, 14.644], [3.7, 4.014, 5.878], [5.892, 8.69, 9.17], [6.137, 5.179, 10.236], [1.872, 7.409, 22.358], [5.37, 0.726, 23.886], [0.122, 1.039, 22.06], [5.369, 3.533, 23.824], [5.253, 4.91, 19.73], [8.873, 2.159, 22.353], [2.11, 1.04, 18.318], [10.463, 4.989, 18.412], [1.87, 0.726, 23.881], [3.68, 3.673, 19.845], [7.616, 5.256, 18.423], [5.373, 8.786, 23.832], [5.373, 7.41, 22.363], [3.604, 7.345, 18.39], [3.494, 2.504, 18.251], [3.623, 10.075, 23.458], [8.499, 8.173, 15.291], [0.124, 10.077, 23.456], [0.481, 7.984, 17.977], [3.621, 1.04, 22.066], [8.872, 5.974, 23.883], [5.367, 5.972, 23.886], [7.126, 8.818, 21.881], [8.915, 1.279, 18.03], [0.122, 6.292, 22.064], [8.351, 3.506, 13.806], [5.487, 7.7, 20.242], [1.87, 5.973, 23.879], [3.621, 6.293, 22.063], [1.868, 3.533, 23.819], [7.121, 6.294, 22.071], [1.612, 7.963, 14.502], [3.615, 3.563, 21.869], [0.119, 4.822, 23.448], [5.4, 10.126, 19.912], [0.121, 8.813, 21.878], [8.805, 2.753, 19.955], [0.3, 3.516, 19.716], [3.618, 4.823, 23.45], [5.37, 2.159, 22.357], [10.199, 3.648, 14.439], [7.144, 0.244, 17.988], [7.123, 10.076, 23.462], [5.386, 2.374, 20.234], [1.87, 2.158, 22.35], [0.04, 8.852, 19.79], [1.875, 8.784, 23.827], [8.87, 3.535, 23.822], [0.117, 3.564, 21.865], [7.526, 9.441, 16.286], [7.195, 9.175, 19.723], [1.752, 6.411, 18.374], [1.714, 10.091, 19.692], [7.12, 3.567, 21.871], [7.122, 1.044, 22.072], [8.873, 8.785, 23.835], [1.771, 7.554, 20.219], [6.963, 8.241, 17.892], [7.12, 4.824, 23.455], [6.934, 3.735, 19.626], [3.665, 8.917, 19.688], [8.82, 7.78, 20.252], [8.876, 0.727, 23.883], [8.956, 4.864, 16.92], [1.958, 2.355, 20.269], [6.464, 2.866, 17.881], [9.063, 2.898, 16.936], [0.309, 1.906, 18.477], [3.63, 8.817, 21.876], [3.625, 10.201, 18.074], [8.873, 7.412, 22.363], [2.086, 4.858, 19.65], [3.927, 3.318, 12.899], [3.664, 8.423, 12.705], [9.078, 10.272, 19.574], [10.137, 6.138, 15.978], [10.054, 2.102, 12.295], [5.683, 3.458, 15.93], [8.228, 6.738, 10.833], [5.743, 6.554, 18.444], [1.801, 0.994, 16.207], [10.135, 7.747, 10.35], [5.241, 1.105, 18.344], [9.372, 10.356, 16.615], [7.549, 4.43, 15.363], [0.276, 1.546, 14.404], [2.487, 5.763, 16.522], [1.244, 5.406, 14.342], [4.081, 7.331, 15.048], [10.455, 8.213, 15.886]]}, "structure_after_r2SCAN": {"cell_angstrom": [10.5, 10.5, 29.0], "elements": "O O O O O Si O Si O O O O Si O Si O Si O Si O O O O Si O Si Si Si O Si O O O Si O Si Si O Si Si O O Si O O Si O Si O O O O O O O Si Si O O O O Si O O O O O O Si O O Si O Hf O O O O Hf Hf O O Hf O O Hf O O Hf O Hf O O O O O Hf O Hf O O O O O O O Hf O O O Hf Hf Hf O O Hf O Hf Hf O O O Hf Hf Hf O O O O O O Hf Hf Hf O O Hf O O O O O O Hf O Yb O O O O Yb O Yb O Sr Yb O O Yb O Sr O Yb", "tags": "0001011101010110011000000001011011100000001011011100110001011111101111011222212112112211212122221211222212212112211212122211112221121112111112121111111111111111111", "positions_angstrom": [[1.98, 3.914, 7.874], [7.871, 2.614, 7.992], [5.545, 5.747, 6.496], [4.748, 3.157, 10.782], [4.013, 0.08, 5.916], [0.046, 0.944, 11.729], [3.702, 5.472, 9.87], [2.398, 5.541, 10.758], [9.98, 6.447, 5.114], [7.008, 0.255, 12.167], [4.756, 4.007, 8.263], [4.954, 8.073, 10.265], [0.583, 4.335, 8.603], [7.118, 9.639, 9.793], [3.572, 8.32, 11.074], [0.914, 9.46, 8.853], [7.845, 2.907, 6.377], [3.649, 9.724, 14.888], [2.019, 0.06, 9.489], [8.814, 4.104, 5.856], [8.344, 1.584, 5.541], [6.611, 7.559, 8.173], [1.002, 4.284, 5.46], [5.262, 9.753, 6.532], [1.362, 9.98, 6.34], [8.335, 0.04, 6.064], [10.143, 5.045, 5.954], [7.039, 0.884, 13.666], [5.351, 8.254, 5.908], [3.404, 8.307, 14.182], [8.018, 1.691, 10.193], [2.798, 0.661, 8.167], [8.533, 1.425, 14.086], [7.845, 0.205, 10.785], [0.565, 10.836, 13.12], [9.176, 7.733, 5.752], [5.084, 4.227, 6.694], [10.095, 8.07, 7.049], [2.203, 3.553, 6.286], [0.196, 9.522, 7.405], [6.27, 3.27, 6.126], [4.989, 9.603, 8.119], [3.514, 0.834, 15.147], [9.394, 0.018, 7.319], [4.833, 1.424, 15.911], [4.93, 4.4, 9.808], [2.123, 1.965, 5.981], [7.723, 5.405, 10.81], [6.649, 10.272, 14.758], [6.216, 2.325, 13.639], [6.756, 10.362, 6.403], [8.835, 9.25, 5.135], [2.316, 7.206, 10.99], [9.418, 10.289, 11.102], [10.26, 2.956, 8.776], [2.582, 0.539, 6.568], [6.294, 7.138, 6.626], [2.96, 9.674, 10.44], [7.734, 7.048, 5.945], [3.189, 1.671, 13.804], [8.562, 4.339, 9.894], [4.198, 5.672, 15.569], [5.418, 5.229, 16.522], [7.856, 4.781, 12.309], [1.176, 1.01, 10.491], [10.331, 5.324, 7.557], [2.561, 4.684, 12.101], [0.997, 5.204, 9.945], [8.708, 2.866, 9.318], [4.275, 4.441, 14.486], [3.7, 4.014, 5.878], [5.938, 8.708, 9.136], [6.216, 5.283, 10.214], [2.26, 7.303, 22.062], [5.757, 0.62, 23.59], [0.509, 0.934, 21.764], [5.756, 3.427, 23.528], [5.648, 4.786, 19.415], [9.26, 2.053, 22.058], [2.457, 0.959, 18.185], [10.852, 4.753, 18.048], [2.257, 0.62, 23.585], [4.056, 3.609, 19.567], [7.988, 5.033, 18.06], [5.761, 8.68, 23.536], [5.76, 7.304, 22.067], [3.961, 7.193, 18.137], [3.885, 2.422, 18.016], [4.01, 9.969, 23.162], [8.83, 8.22, 14.897], [0.511, 9.971, 23.16], [0.822, 7.838, 17.724], [4.009, 0.935, 21.77], [9.26, 5.868, 23.588], [5.755, 5.867, 23.59], [7.513, 8.712, 21.585], [9.094, 1.239, 17.93], [0.509, 6.187, 21.768], [8.708, 3.375, 13.381], [5.903, 7.549, 19.937], [2.258, 5.867, 23.583], [4.009, 6.187, 21.768], [2.256, 3.428, 23.523], [7.509, 6.188, 21.775], [1.868, 7.802, 14.29], [4.003, 3.457, 21.573], [0.507, 4.716, 23.152], [5.757, 9.966, 19.655], [0.509, 8.708, 21.582], [9.159, 2.631, 19.692], [0.679, 3.381, 19.43], [4.005, 4.717, 23.154], [5.758, 2.053, 22.061], [10.404, 3.523, 14.368], [7.478, 0.006, 17.788], [7.511, 9.97, 23.166], [5.763, 2.281, 19.948], [2.258, 2.052, 22.054], [0.397, 8.746, 19.516], [2.262, 8.678, 23.531], [9.258, 3.429, 23.526], [0.504, 3.458, 21.569], [7.849, 9.35, 16.025], [7.552, 9.008, 19.433], [2.093, 6.28, 18.168], [2.061, 9.956, 19.49], [7.507, 3.461, 21.575], [7.509, 0.938, 21.776], [9.261, 8.68, 23.54], [2.143, 7.433, 19.95], [7.385, 8.053, 17.583], [7.507, 4.718, 23.159], [7.314, 3.628, 19.367], [4.022, 8.775, 19.413], [9.205, 7.647, 19.976], [9.264, 0.621, 23.587], [9.316, 4.583, 16.508], [2.358, 2.244, 19.985], [7.122, 2.539, 17.67], [9.628, 2.58, 16.577], [0.599, 1.687, 18.336], [4.018, 8.711, 21.58], [3.935, 10.101, 17.888], [9.26, 7.306, 22.068], [2.42, 4.736, 19.428], [4.172, 3.154, 12.749], [3.893, 8.44, 12.635], [9.43, 10.134, 19.301], [10.31, 6.046, 15.681], [9.834, 2.395, 11.906], [6.026, 3.277, 15.699], [8.347, 6.849, 10.682], [6.141, 6.409, 18.132], [2.122, 0.968, 16.1], [10.265, 7.947, 10.702], [5.599, 0.954, 18.109], [9.666, 10.354, 16.35], [7.867, 4.136, 15.132], [0.154, 1.379, 14.956], [2.761, 5.59, 16.346], [1.533, 5.2, 14.214], [4.343, 7.134, 14.873], [10.73, 8.086, 15.631]]}, "run_times": ["melt and quench of 2 cells with the learned potential PET-MAD, 64 runs (163 atoms): 2,283 to 5,986 s each on 4 vCPUs (AMD EPYC, Intel Xeon).", "r²SCAN relaxation in VASP, 127 runs (163 atoms): 1,312 to 5,011 s each on 16 vCPUs (AMD EPYC, Intel Xeon).", "HSE06 single point in VASP, 4 runs (163 atoms): 970 to 1,998 s each on 16 vCPUs (AMD EPYC)."]}